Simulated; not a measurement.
{"material": "amorphous Si₆₂B₃₁La₇ oxynitride with 38% N", "family": "silicate glasses and oxynitrides", "design": {"base": "Si", "second": "La", "second_percent": 7, "third": "B", "third_percent": 31, "fourth": null, "fourth_percent": 0, "nitrogen": 38}, "nominal_atomic_percent": {"B": 12.3, "La": 2.78, "N": 22.93, "O": 37.41, "Si": 24.59}, "method": "One cell of this glass, which learned potentials quenched from the melt and DFT then relaxed. One cell's values scatter about the glass's. Springs kept the hot anions from pairing. So fast a quench leaves more disorder than a real glass has, and the composition may really crystallise or unmix. VASP then calculated the cells in r²SCAN+rVV10 at one k-point, without spin. A cell counts as relaxed if no force is over 0.15 eV/Å. A learned potential proposes how the ions follow a strain or a field, and directions in which it slides are pinned. That can leave one cell's modulus a fifth too high. The moduli are Voigt's averages, an upper bound. Neighbours are counted within 1.32 times the cation's usual distance to its three nearest anions, and their means are over the cations. The mean bond length averages each kind of bond's median. The formation energy is from the elements' crystals and molecules, whose runs had their own cutoff and k-meshes, with no correction. The electrons' responses are plain r²SCAN's. The spectrum is of independent electrons on a finer mesh, with the empty bands raised by HSE06's shift. Tauc's line is fitted where α is 30,000 to 200,000 per cm, and no gap is given where it ends well below the cells' lowest transitions. The index is at 633 nm, from ε∞ in a finite field, with that spectrum's dispersion.", "check_against_measurements": {"summary": "Against measurements on dense films and bulk glasses of oxides and oxynitrides, this method's mean error, and its root-mean-square error in a change, were: density 1% low and 5% (45 cases); Young's modulus 18% low and 21% (29 cases); index 1% high and 3% (34 cases); dielectric constant κ 3% low and 37% (76 cases); Tauc gap 13% low and 23% (31 cases, and 1 with no value). Over amorphous materials of all sorts, they were 1% high and 2% for 50 bond lengths, and 1% high and 13% for 53 coordination numbers. No formation energy or thermal conductivity was compared.", "properties": {"density": {"bar": "met", "least_change_taken_as_resolved": "12%"}, "Young's modulus": {"bar": "missed, with an error in a change of 21% (23% among films), against a bar of 11% and 64% for predicting no change", "least_change_taken_as_resolved": "26%"}, "refractive index": {"bar": "missed, with an error in a change of 4.1% among films, against a bar of 3.5% and 19% for predicting no change", "least_change_taken_as_resolved": "7%"}, "dielectric constant κ": {"bar": "missed, with an error in a change of 37% (45% among films), against a bar of 15% and 90% for predicting no change", "least_change_taken_as_resolved": "45%"}, "Tauc gap": {"bar": "missed, with an error in a change of 23%, against a bar of 9% and 39% for predicting no change", "least_change_taken_as_resolved": "26%"}, "mean bond length": {"bar": "missed, with an error in a change of 2.7% among films, against a bar of 2% and 22% for predicting no change", "least_change_taken_as_resolved": "4%"}, "mean coordination number": {"bar": "missed, with an error in a change of 13% (15% among films), against a bar of 10% and 69% for predicting no change", "least_change_taken_as_resolved": "17%"}}}, "caution": "Some of these results are doubtful; see the notes after them.", "atoms_in_the_cell": {"B": 12, "La": 3, "N": 23, "O": 38, "Si": 25}, "density_g_per_cm3": 2.99, "youngs_modulus_gpa": 115.997, "mean_coordination": 3.8, "mean_bond_length_angstrom": 1.71, "formation_energy_ev_per_atom": -2.127, "static_dielectric_constant": 7.054, "refractive_index": 1.761, "tauc_gap_ev": 5.135, "bulk_modulus_gpa": 75.129, "shear_modulus_gpa": 46.672, "electronic_dielectric_constant": 3.042, "hse06_gap_between_levels_at_gamma_ev": 4.096, "failures": [], "structure_from_the_learned_potential": {"cubic_cell_side_angstrom": 10.665, "positions_angstrom": {"B": [[8.031, 0.461, 9.101], [10.133, 9.406, 3.555], [4.457, 10.64, 9.672], [1.93, 0.02, 9.632], [8.268, 2.96, 3.634], [6.284, 7.599, 1.651], [0.828, 5.481, 10.384], [1.798, 3.182, 0.656], [4.687, 10.505, 7.466], [8.827, 7.002, 5.989], [2.599, 4.109, 9.404], [3.905, 8.168, 0.998]], "La": [[5.401, 2.991, 2.518], [9.395, 3.534, 10.069], [9.935, 5.887, 2.617]], "N": [[1.926, 4.461, 10.61], [5.033, 1.282, 7.487], [0.515, 8.816, 3.103], [9.85, 6.601, 6.921], [5.656, 3.609, 9.079], [8.978, 10.023, 3.957], [0.81, 10.413, 10.499], [6.926, 7.72, 0.358], [5.003, 4.204, 6.501], [5.86, 6.562, 8.613], [7.192, 10.16, 1.661], [0.622, 2.444, 0.704], [0.929, 6.466, 9.198], [1.782, 0.324, 8.227], [4.719, 9.633, 8.592], [3.206, 0.121, 10.33], [1.641, 5.628, 6.62], [5.123, 1.809, 4.825], [5.071, 8.395, 1.869], [7.641, 4.571, 7.354], [1.869, 0.38, 2.126], [8.23, 6.059, 5.001], [10.315, 5.401, 0.467]], "O": [[8.883, 3.787, 2.814], [9.266, 9.068, 0.271], [5.146, 4.739, 1.038], [5.935, 4.909, 3.933], [3.297, 7.474, 7.909], [6.883, 2.85, 0.697], [4.07, 7.74, 10.392], [2.49, 2.813, 8.915], [5.889, 9.983, 3.906], [10.445, 8.805, 8.539], [3.091, 2.569, 1.138], [7.813, 3.215, 4.901], [3.23, 5.065, 8.681], [6.965, 7.036, 2.734], [2.945, 2.406, 6.382], [2.818, 7.658, 5.38], [9.385, 0.472, 9.202], [3.142, 9.599, 3.812], [8.312, 8.292, 5.95], [7.415, 5.161, 10.358], [7.134, 10.661, 5.954], [10.601, 4.142, 8.225], [8.672, 7.074, 9.182], [7.479, 1.615, 8.679], [4.613, 0.54, 1.944], [5.568, 6.769, 5.299], [2.664, 8.437, 1.491], [4.406, 10.009, 6.097], [0.604, 1.773, 6.731], [1.61, 9.943, 5.887], [9.961, 4.25, 5.705], [9.697, 0.594, 1.747], [7.731, 1.693, 3.184], [9.774, 10.39, 6.513], [5.366, 0.945, 10.035], [7.348, 10.007, 9.522], [1.019, 6.11, 3.976], [3.399, 5.273, 4.545]], "Si": [[5.88, 1.939, 8.85], [0.639, 0.137, 6.886], [5.713, 0.304, 5.165], [4.58, 7.807, 8.846], [6.165, 4.116, 10.654], [6.062, 4.77, 7.812], [5.601, 9.943, 2.331], [10.143, 7.189, 8.514], [2.258, 6.226, 8.106], [8.331, 4.442, 5.857], [2.014, 9.411, 2.631], [2.13, 6.187, 5.082], [8.523, 9.857, 5.651], [6.751, 6.35, 4.215], [2.956, 9.241, 5.364], [0.04, 5.037, 6.9], [8.372, 0.335, 2.61], [3.188, 0.927, 1.199], [4.553, 2.5, 6.252], [0.524, 0.852, 1.153], [4.858, 5.26, 5.187], [1.983, 1.995, 7.623], [7.658, 9.248, 0.273], [7.222, 6.641, 9.706], [10.142, 9.788, 9.776]]}}, "structure_relaxed_by_dft": {"cubic_cell_side_angstrom": 10.656, "positions_angstrom": {"B": [[8.015, 0.485, 9.083], [10.108, 9.386, 3.561], [4.434, 10.643, 9.678], [1.914, 0.022, 9.645], [8.224, 2.941, 3.63], [6.263, 7.582, 1.632], [0.859, 5.486, 10.358], [1.792, 3.195, 0.672], [4.688, 10.508, 7.467], [8.845, 6.991, 5.985], [2.63, 4.103, 9.403], [3.88, 8.162, 0.993]], "La": [[5.337, 3.001, 2.519], [9.385, 3.523, 10.068], [9.951, 5.83, 2.608]], "N": [[1.945, 4.458, 10.604], [5.025, 1.294, 7.494], [0.491, 8.778, 3.111], [9.88, 6.603, 6.907], [5.649, 3.638, 9.084], [8.938, 9.999, 3.949], [0.787, 10.435, 10.51], [6.9, 7.719, 0.332], [5.018, 4.211, 6.496], [5.865, 6.564, 8.595], [7.16, 10.146, 1.656], [0.614, 2.466, 0.743], [0.953, 6.462, 9.165], [1.758, 0.333, 8.238], [4.709, 9.636, 8.599], [3.185, 0.123, 10.337], [1.671, 5.611, 6.589], [5.114, 1.813, 4.826], [5.053, 8.378, 1.856], [7.643, 4.59, 7.339], [1.849, 0.382, 2.147], [8.259, 6.048, 4.987], [10.324, 5.408, 0.435]], "O": [[8.81, 3.78, 2.793], [9.238, 9.075, 0.275], [5.145, 4.777, 1.054], [5.976, 4.89, 3.93], [3.319, 7.47, 7.87], [6.849, 2.851, 0.707], [4.032, 7.722, 10.373], [2.505, 2.803, 8.919], [5.883, 9.962, 3.917], [10.45, 8.814, 8.544], [3.089, 2.567, 1.155], [7.827, 3.19, 4.917], [3.24, 5.064, 8.667], [6.963, 7.04, 2.724], [2.942, 2.441, 6.386], [2.857, 7.62, 5.337], [9.37, 0.492, 9.19], [3.132, 9.598, 3.815], [8.301, 8.273, 5.959], [7.418, 5.167, 10.354], [7.127, 10.648, 5.963], [10.628, 4.119, 8.221], [8.678, 7.076, 9.157], [7.463, 1.651, 8.684], [4.592, 0.53, 1.967], [5.594, 6.766, 5.283], [2.64, 8.431, 1.499], [4.402, 9.996, 6.096], [0.619, 1.761, 6.702], [1.614, 9.88, 5.913], [9.976, 4.238, 5.703], [9.66, 0.619, 1.752], [7.677, 1.676, 3.189], [9.772, 10.367, 6.498], [5.335, 0.97, 10.039], [7.333, 10.017, 9.494], [1.06, 6.063, 3.93], [3.439, 5.235, 4.51]], "Si": [[5.858, 1.966, 8.863], [0.644, 0.124, 6.881], [5.715, 0.308, 5.162], [4.584, 7.81, 8.839], [6.158, 4.136, 0.003], [6.066, 4.788, 7.807], [5.577, 9.918, 2.344], [10.158, 7.192, 8.5], [2.279, 6.225, 8.071], [8.344, 4.432, 5.85], [1.987, 9.399, 2.644], [2.164, 6.149, 5.047], [8.509, 9.838, 5.646], [6.783, 6.345, 4.2], [2.967, 9.208, 5.36], [0.073, 5.027, 6.894], [8.334, 0.324, 2.608], [3.168, 0.919, 1.218], [4.553, 2.509, 6.254], [0.507, 0.867, 1.18], [4.888, 5.256, 5.178], [1.985, 1.995, 7.62], [7.627, 9.25, 0.261], [7.227, 6.645, 9.683], [10.125, 9.796, 9.781]]}}, "notes_on_the_results": {"known_limit": "Over the 6 cells of amorphous Si₆₂B₃₁La₇ oxynitride with 38% N, 6 of the 75 B atoms have only two neighbours. The learned potential's fast quench often leaves such atoms, so boron's coordination here, and the properties that depend on it, needn't be a real glass's."}, "run_times": ["melt and quench on the learned potential PET-MAD-S 1.6 (with VASP's single points, to correct its pressure), 6 runs (101 to 103 atoms): 3,533 to 4,102 s each on 4 vCPUs (Intel Xeon).", "r²SCAN+rVV10 relaxation in VASP, 6 runs (101 to 103 atoms): 421 to 599 s each on 16 vCPUs (AMD EPYC).", "r²SCAN response to a field in VASP, 4 runs (101 to 103 atoms): 1,643 to 2,647 s each on 16 vCPUs (AMD EPYC).", "r²SCAN+rVV10 force constants in VASP, 4 runs (101 to 103 atoms): 556 to 1,044 s each on 16 vCPUs (Intel Xeon).", "r²SCAN+rVV10 elastic constants in VASP, 6 runs (101 to 103 atoms): 749 to 1,213 s each on 16 vCPUs (AMD EPYC).", "HSE06 levels in VASP, 4 runs (101 to 103 atoms): 201 to 252 s each on 16 vCPUs (AMD EPYC).", "r²SCAN optical spectrum in VASP, 4 runs (101 to 103 atoms): 476 to 790 s each on 16 vCPUs (AMD EPYC)."]}